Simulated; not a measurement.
{"series": "Wet etching of Zr(OH)₃–NH₂, with 3 further water molecules", "what_changes": "the etchant", "about": "These values are gathered from the members' own records, and the series may have further members that aren't given here. A pair of members is compared in the methods that have both. The methods disagree on it if two put it in opposite orders, each by more than any stated margin, and it's otherwise too close to tell if one is within that margin. Signs are counted likewise. A percentage is null where the mean size is within the margin. Agreement between methods doesn't show that they're right.", "quantities": [{"quantity": "the free-energy barrier at 25 °C, in kJ/mol, as the largest rise from the separate reactants, their complex or an intermediate", "methods_and_checks": ["Each cluster is a free molecule, whose name gives the bond that breaks after a dash, or as atoms 1 and 2 of its SMILES, and one step's rate isn't a film's etch rate. The functionals' values are def2-TZVPD single points by PySCF 2.15.1, in SMD water unless another continuum is named, on B3LYP-D4's structures, which a learned potential proposed, and with B3LYP-D4's vibrations. Any CCSD(T) is Psi4 1.11's DLPNO, with MP2's correction to the basis limit and ωB97M-V's solvation. The separate reactants are the cluster alone, and the etchant with its waters, each at 1 mol/L but for water, which is pure. Every method's barrier is along the path whose top is the lowest found by ωB97M-V, though it may start from a minimum beside that path, and every method's highest free energy is on that same path, which needn't be the lowest by the other methods. These calculations missed their check against measurements. ωB97M-V's barriers are 13 kJ/mol (17%) off on average for molecules in water, and order 49 of 53 clearly different pairs rightly, but its differences are about as far off as the measured ones are large. Against films' etch rates it's 27 kJ/mol (30%) off for Si, Ge and their compounds, and 44 (54%) too low for metals' oxides. It orders only 24 of 35 clear pairs of films rightly, and wrongly makes nitride faster than silica in dilute HF, and Ge slower than Si in H₂O₂.", "A metal starts with at most four neighbours here, fewer than it has in many solids, and so may react far more easily than its film. Its levels include its uptake of water, which is taken to be fast, so they aren't like for like with a nonmetal's. It can take up only the case's own few waters, which it shares with any second metal, so it may still have too few.", {"for": ["OH⁻", "H₃O⁺ (hydrolysis)"], "about": "Water's own path also runs in such a bath, so a barrier above water's doesn't mean that this etchant slows the step."}, {"for": ["HF with H₃O⁺", "HCl"], "about": "The etchant's parts start together, and the cost of bringing them together from a dilute bath is left out."}], "members": [{"member": "water", "note": "Hydrolysis. The cluster's form has NH₃(Zr) and O(Zr) in place of the named form's NH₂(Zr) and OH(Zr), since none was found that is clearly lower by ωB97M-V.", "ωB97M-V": 46.9, "PBE0-D3(BJ)": 43.2, "r²SCAN-D4": 43.4, "LC-ωPBE-D3(BJ)": 48.6, "ωB97M-V in C-PCM": 54.3}, {"member": "OH⁻", "note": "Hydrolysis. The cluster's form has NH₃(Zr) and O(Zr) in place of the named form's NH₂(Zr) and OH(Zr), since none was found that is clearly lower by ωB97M-V.", "ωB97M-V": 39.9, "PBE0-D3(BJ)": 36.9, "r²SCAN-D4": 35.8, "LC-ωPBE-D3(BJ)": 42.0, "CCSD(T)": 44.0, "ωB97M-V in C-PCM": 43.6}, {"member": "H₃O⁺ (hydrolysis)", "note": "Hydrolysis. The cluster's form has NH₃(Zr) and O(Zr) in place of the named form's NH₂(Zr) and OH(Zr), since none was found that is clearly lower by ωB97M-V.", "ωB97M-V": 48.9, "PBE0-D3(BJ)": 55.6, "r²SCAN-D4": 49.8, "LC-ωPBE-D3(BJ)": 54.6, "ωB97M-V in C-PCM": 53.0}, {"member": "HF", "note": "Binding first. The cluster's form has NH₃(Zr) and O(Zr) in place of the named form's NH₂(Zr) and OH(Zr), since none was found that is clearly lower by ωB97M-V.", "ωB97M-V": 49.7, "PBE0-D3(BJ)": 44.8, "r²SCAN-D4": 45.2, "LC-ωPBE-D3(BJ)": 51.0, "CCSD(T)": 52.2, "ωB97M-V in C-PCM": 61.0}, {"member": "F⁻", "note": "Binding first. The cluster's form has NH₃(Zr) and O(Zr) in place of the named form's NH₂(Zr) and OH(Zr), since none was found that is clearly lower by ωB97M-V.", "ωB97M-V": 38.4, "PBE0-D3(BJ)": 35.2, "r²SCAN-D4": 34.0, "LC-ωPBE-D3(BJ)": 40.6, "CCSD(T)": 43.0, "ωB97M-V in C-PCM": 46.8}, {"member": "HF₂⁻", "note": "Binding first. The cluster's form has NH₃(Zr) and O(Zr) in place of the named form's NH₂(Zr) and OH(Zr), since none was found that is clearly lower by ωB97M-V.", "ωB97M-V": 44.4, "PBE0-D3(BJ)": 43.4, "r²SCAN-D4": 41.7, "LC-ωPBE-D3(BJ)": 46.8, "ωB97M-V in C-PCM": 56.5}, {"member": "HF with H₃O⁺", "note": "Binding first. Its zero leaves out the coming together of HF and H₃O⁺ from a dilute bath, whose free energy is +21 kJ/mol by ωB97M-V at 1 mol/L, from three waters round each. The cluster's form has NH₃(Zr) and O(Zr) in place of the named form's NH₂(Zr) and OH(Zr), since none was found that is clearly lower by ωB97M-V.", "ωB97M-V": 43.2, "PBE0-D3(BJ)": 48.3, "r²SCAN-D4": 43.5, "LC-ωPBE-D3(BJ)": 48.4, "ωB97M-V in C-PCM": 52.7}, {"member": "H₃PO₄", "note": "Binding first. The cluster's form has NH₃(Zr) and O(Zr) in place of the named form's NH₂(Zr) and OH(Zr), since none was found that is clearly lower by ωB97M-V. Its record lists a doubt.", "ωB97M-V": 47.2, "PBE0-D3(BJ)": 44.1, "r²SCAN-D4": 43.4, "LC-ωPBE-D3(BJ)": 47.9, "ωB97M-V in C-PCM": 56.8}, {"member": "HCl", "note": "Binding first. Its zero leaves out the coming together of Cl⁻ and H₃O⁺ from a dilute bath, whose free energy is +22 kJ/mol by ωB97M-V at 1 mol/L, from three waters round each. The cluster's form has NH₃(Zr) and O(Zr) in place of the named form's NH₂(Zr) and OH(Zr), since none was found that is clearly lower by ωB97M-V.", "ωB97M-V": 50.7, "PBE0-D3(BJ)": 55.9, "r²SCAN-D4": 50.3, "LC-ωPBE-D3(BJ)": 54.5, "ωB97M-V in C-PCM": 48.0}], "agreement": {"margin": 4.0, "all methods": {"on_each_member's_sign": {"agree": 9, "disagree": 0}, "on_each_pair's_order": {"agree": 12, "disagree": 7, "too_close_to_tell": 17}}, "PBE0-D3(BJ) against ωB97M-V": {"on_each_member's_sign": {"agree": 9, "disagree": 0}, "on_each_pair's_order": {"agree": 17, "disagree": 0, "too_close_to_tell": 19}, "mean_difference": -0.211, "mean_absolute_difference_as_percent_of_the_mean_size": 8.8, "mean_absolute_difference_in_changes_between_members_as_percent_of_their_mean_size": 98.9}, "r²SCAN-D4 against ωB97M-V": {"on_each_member's_sign": {"agree": 9, "disagree": 0}, "on_each_pair's_order": {"agree": 17, "disagree": 0, "too_close_to_tell": 19}, "mean_difference": -2.47, "mean_absolute_difference_as_percent_of_the_mean_size": 6.0, "mean_absolute_difference_in_changes_between_members_as_percent_of_their_mean_size": 47.6}, "LC-ωPBE-D3(BJ) against ωB97M-V": {"on_each_member's_sign": {"agree": 9, "disagree": 0}, "on_each_pair's_order": {"agree": 18, "disagree": 0, "too_close_to_tell": 18}, "mean_difference": 2.79, "mean_absolute_difference_as_percent_of_the_mean_size": 6.1, "mean_absolute_difference_in_changes_between_members_as_percent_of_their_mean_size": 39.0}, "ωB97M-V in C-PCM against ωB97M-V": {"on_each_member's_sign": {"agree": 9, "disagree": 0}, "on_each_pair's_order": {"agree": 14, "disagree": 2, "too_close_to_tell": 20}, "mean_difference": 7.04, "mean_absolute_difference_as_percent_of_the_mean_size": 16.8, "mean_absolute_difference_in_changes_between_members_as_percent_of_their_mean_size": 102.5}, "CCSD(T) against ωB97M-V": {"on_each_member's_sign": {"agree": 3, "disagree": 0}, "on_each_pair's_order": {"agree": 2, "disagree": 0, "too_close_to_tell": 1}, "mean_difference": 3.73, "mean_absolute_difference_as_percent_of_the_mean_size": 8.8, "mean_absolute_difference_in_changes_between_members_as_percent_of_their_mean_size": 18.6}}}, {"quantity": "the path's highest free energy above the separate reactants at 25 °C, in kJ/mol", "methods_and_checks": ["Each cluster is a free molecule, whose name gives the bond that breaks after a dash, or as atoms 1 and 2 of its SMILES, and one step's rate isn't a film's etch rate. The functionals' values are def2-TZVPD single points by PySCF 2.15.1, in SMD water unless another continuum is named, on B3LYP-D4's structures, which a learned potential proposed, and with B3LYP-D4's vibrations. Any CCSD(T) is Psi4 1.11's DLPNO, with MP2's correction to the basis limit and ωB97M-V's solvation. The separate reactants are the cluster alone, and the etchant with its waters, each at 1 mol/L but for water, which is pure. Every method's barrier is along the path whose top is the lowest found by ωB97M-V, though it may start from a minimum beside that path, and every method's highest free energy is on that same path, which needn't be the lowest by the other methods. These calculations missed their check against measurements. ωB97M-V's barriers are 13 kJ/mol (17%) off on average for molecules in water, and order 49 of 53 clearly different pairs rightly, but its differences are about as far off as the measured ones are large. Against films' etch rates it's 27 kJ/mol (30%) off for Si, Ge and their compounds, and 44 (54%) too low for metals' oxides. It orders only 24 of 35 clear pairs of films rightly, and wrongly makes nitride faster than silica in dilute HF, and Ge slower than Si in H₂O₂.", "A metal starts with at most four neighbours here, fewer than it has in many solids, and so may react far more easily than its film. Its levels include its uptake of water, which is taken to be fast, so they aren't like for like with a nonmetal's. It can take up only the case's own few waters, which it shares with any second metal, so it may still have too few.", {"for": ["OH⁻", "H₃O⁺ (hydrolysis)"], "about": "Water's own path also runs in such a bath, so a barrier above water's doesn't mean that this etchant slows the step."}, {"for": ["HF with H₃O⁺", "HCl"], "about": "The etchant's parts start together, and the cost of bringing them together from a dilute bath is left out."}], "members": [{"member": "water", "ωB97M-V": -58.1, "PBE0-D3(BJ)": -45.6, "r²SCAN-D4": -57.3, "LC-ωPBE-D3(BJ)": -54.2, "ωB97M-V in C-PCM": -82.8}, {"member": "OH⁻", "ωB97M-V": -88.0, "PBE0-D3(BJ)": -67.4, "r²SCAN-D4": -81.4, "LC-ωPBE-D3(BJ)": -77.8, "CCSD(T)": -67.4, "ωB97M-V in C-PCM": -117.7}, {"member": "H₃O⁺ (hydrolysis)", "ωB97M-V": -78.5, "PBE0-D3(BJ)": -53.9, "r²SCAN-D4": -68.4, "LC-ωPBE-D3(BJ)": -67.9, "ωB97M-V in C-PCM": -110.3}, {"member": "HF", "ωB97M-V": -73.5, "PBE0-D3(BJ)": -53.7, "r²SCAN-D4": -70.7, "LC-ωPBE-D3(BJ)": -69.8, "CCSD(T)": -48.2, "ωB97M-V in C-PCM": -98.7}, {"member": "F⁻", "ωB97M-V": -55.5, "PBE0-D3(BJ)": -34.3, "r²SCAN-D4": -54.5, "LC-ωPBE-D3(BJ)": -45.3, "CCSD(T)": -32.9, "ωB97M-V in C-PCM": -87.1}, {"member": "HF₂⁻", "ωB97M-V": -53.5, "PBE0-D3(BJ)": -35.1, "r²SCAN-D4": -57.5, "LC-ωPBE-D3(BJ)": -46.8, "ωB97M-V in C-PCM": -81.8}, {"member": "HF with H₃O⁺", "ωB97M-V": -116.9, "PBE0-D3(BJ)": -92.2, "r²SCAN-D4": -104.6, "LC-ωPBE-D3(BJ)": -110.5, "ωB97M-V in C-PCM": -144.4}, {"member": "H₃PO₄", "ωB97M-V": -96.0, "PBE0-D3(BJ)": -81.4, "r²SCAN-D4": -95.6, "LC-ωPBE-D3(BJ)": -94.0, "ωB97M-V in C-PCM": -121.4}, {"member": "HCl", "ωB97M-V": -94.7, "PBE0-D3(BJ)": -68.4, "r²SCAN-D4": -81.1, "LC-ωPBE-D3(BJ)": -86.8, "ωB97M-V in C-PCM": -135.2}], "agreement": {"margin": 4.0, "all methods": {"on_each_member's_sign": {"agree": 9, "disagree": 0}, "on_each_pair's_order": {"agree": 29, "disagree": 2, "too_close_to_tell": 5}}, "PBE0-D3(BJ) against ωB97M-V": {"on_each_member's_sign": {"agree": 9, "disagree": 0}, "on_each_pair's_order": {"agree": 31, "disagree": 0, "too_close_to_tell": 5}, "mean_difference": 20.3, "mean_absolute_difference_as_percent_of_the_mean_size": 25.6, "mean_absolute_difference_in_changes_between_members_as_percent_of_their_mean_size": 21.5}, "r²SCAN-D4 against ωB97M-V": {"on_each_member's_sign": {"agree": 9, "disagree": 0}, "on_each_pair's_order": {"agree": 30, "disagree": 0, "too_close_to_tell": 6}, "mean_difference": 4.84, "mean_absolute_difference_as_percent_of_the_mean_size": 7.2, "mean_absolute_difference_in_changes_between_members_as_percent_of_their_mean_size": 28.2}, "LC-ωPBE-D3(BJ) against ωB97M-V": {"on_each_member's_sign": {"agree": 9, "disagree": 0}, "on_each_pair's_order": {"agree": 32, "disagree": 0, "too_close_to_tell": 4}, "mean_difference": 6.84, "mean_absolute_difference_as_percent_of_the_mean_size": 8.6, "mean_absolute_difference_in_changes_between_members_as_percent_of_their_mean_size": 14.7}, "ωB97M-V in C-PCM against ωB97M-V": {"on_each_member's_sign": {"agree": 9, "disagree": 0}, "on_each_pair's_order": {"agree": 31, "disagree": 0, "too_close_to_tell": 5}, "mean_difference": -29.4, "mean_absolute_difference_as_percent_of_the_mean_size": 37.0, "mean_absolute_difference_in_changes_between_members_as_percent_of_their_mean_size": 21.1}, "CCSD(T) against ωB97M-V": {"on_each_member's_sign": {"agree": 3, "disagree": 0}, "on_each_pair's_order": {"agree": 3, "disagree": 0}, "mean_difference": 22.8, "mean_absolute_difference_as_percent_of_the_mean_size": 31.6, "mean_absolute_difference_in_changes_between_members_as_percent_of_their_mean_size": 14.5}}}, {"quantity": "the free energy of the whole reaction with the neutral reagent, between separate molecules with no explicit water at 25 °C, in kJ/mol", "methods_and_checks": ["Each cluster is a free molecule, whose name gives the bond that breaks after a dash, or as atoms 1 and 2 of its SMILES, and one step's rate isn't a film's etch rate. The functionals' values are def2-TZVPD single points by PySCF 2.15.1, in SMD water unless another continuum is named, on B3LYP-D4's structures, which a learned potential proposed, and with B3LYP-D4's vibrations. Any CCSD(T) is Psi4 1.11's DLPNO, with MP2's correction to the basis limit and ωB97M-V's solvation. The separate reactants are the cluster alone, and the etchant with its waters, each at 1 mol/L but for water, which is pure.", "Against eight measured equilibria, ωB97M-V's net reactions are 28 kJ/mol (109%) too favourable for the four in which HF replaces a borate's OH, and 6 (47%) off on average for the rest.", {"for": ["HF"], "about": "Against the NBS tables (Wagman et al., J. Phys. Chem. Ref. Data 11, Suppl. 2, 1982), ωB97M-V in SMD hydrates a lone HF 14 kJ/mol (43%) too weakly, and a water 4 kJ/mol (16%) too strongly, which by itself makes the side with HF too high."}], "members": [{"member": "water", "note": "The form of [NH2][Zr]([OH])([OH])[OH] that is used has NH₃(Zr) and O(Zr) in place of the named form's NH₂(Zr) and OH(Zr), since none was found that is clearly lower by ωB97M-V.", "ωB97M-V": -66.4, "PBE0-D3(BJ)": -60.2, "r²SCAN-D4": -62.1, "LC-ωPBE-D3(BJ)": -64.4, "CCSD(T)": -44.3, "ωB97M-V in C-PCM": -80.5}, {"member": "HF", "note": "The form of [NH2][Zr]([OH])([OH])[OH] that is used has NH₃(Zr) and O(Zr) in place of the named form's NH₂(Zr) and OH(Zr), since none was found that is clearly lower by ωB97M-V.", "ωB97M-V": -121.6, "PBE0-D3(BJ)": -114.5, "r²SCAN-D4": -119.2, "LC-ωPBE-D3(BJ)": -122.5, "CCSD(T)": -98.1, "ωB97M-V in C-PCM": -130.4}, {"member": "H₃PO₄", "note": "The form of [NH2][Zr]([OH])([OH])[OH] that is used has NH₃(Zr) and O(Zr) in place of the named form's NH₂(Zr) and OH(Zr), since none was found that is clearly lower by ωB97M-V.", "ωB97M-V": -89.6, "PBE0-D3(BJ)": -86.0, "r²SCAN-D4": -84.9, "LC-ωPBE-D3(BJ)": -91.5, "CCSD(T)": -71.5, "ωB97M-V in C-PCM": -90.2}, {"member": "HCl", "note": "The form of [NH2][Zr]([OH])([OH])[OH] that is used has NH₃(Zr) and O(Zr) in place of the named form's NH₂(Zr) and OH(Zr), since none was found that is clearly lower by ωB97M-V.", "ωB97M-V": -107.2, "PBE0-D3(BJ)": -105.8, "r²SCAN-D4": -105.4, "LC-ωPBE-D3(BJ)": -103.6, "CCSD(T)": -89.4, "ωB97M-V in C-PCM": -119.5}], "agreement": {"margin": 4.0, "all methods": {"on_each_member's_sign": {"agree": 4, "disagree": 0}, "on_each_pair's_order": {"agree": 6, "disagree": 0}}, "PBE0-D3(BJ) against ωB97M-V": {"on_each_member's_sign": {"agree": 4, "disagree": 0}, "on_each_pair's_order": {"agree": 6, "disagree": 0}, "mean_difference": 4.57, "mean_absolute_difference_as_percent_of_the_mean_size": 4.8, "mean_absolute_difference_in_changes_between_members_as_percent_of_their_mean_size": 10.8}, "r²SCAN-D4 against ωB97M-V": {"on_each_member's_sign": {"agree": 4, "disagree": 0}, "on_each_pair's_order": {"agree": 6, "disagree": 0}, "mean_difference": 3.3, "mean_absolute_difference_as_percent_of_the_mean_size": 3.4, "mean_absolute_difference_in_changes_between_members_as_percent_of_their_mean_size": 5.8}, "LC-ωPBE-D3(BJ) against ωB97M-V": {"on_each_member's_sign": {"agree": 4, "disagree": 0}, "on_each_pair's_order": {"agree": 6, "disagree": 0}, "mean_difference": 0.7, "mean_absolute_difference_as_percent_of_the_mean_size": 2.2, "mean_absolute_difference_in_changes_between_members_as_percent_of_their_mean_size": 10.6}, "CCSD(T) against ωB97M-V": {"on_each_member's_sign": {"agree": 4, "disagree": 0}, "on_each_pair's_order": {"agree": 6, "disagree": 0}, "mean_difference": 20.4, "mean_absolute_difference_as_percent_of_the_mean_size": 21.2, "mean_absolute_difference_in_changes_between_members_as_percent_of_their_mean_size": 11.5}, "ωB97M-V in C-PCM against ωB97M-V": {"on_each_member's_sign": {"agree": 4, "disagree": 0}, "on_each_pair's_order": {"agree": 6, "disagree": 0}, "mean_difference": -8.95, "mean_absolute_difference_as_percent_of_the_mean_size": 9.3, "mean_absolute_difference_in_changes_between_members_as_percent_of_their_mean_size": 24.0}}}]}